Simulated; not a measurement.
{"formula": "K2VO(P2O7)", "space_group": "P4bm", "property": "effective masses", "method": {"name": "r²SCAN+U without spin–orbit coupling or phonons, as the bare bands' conductivity masses, averaged over each edge's carriers at 300 K", "program": "The DFT code and BoltzTraP2 26.3.1"}, "notes": ["A carrier's mass is the harmonic mean over directions.", "The distance to the next band is the least at one k-point, among the states within 0.1 eV of the edge.", "The moments are held in their order, which a real crystal may have lost at 300 K. Another order, even of nearly the same energy, can halve or double a heavy mass.", "Values are capped at 50 mₑ. A heavier mass is only rough, and the interpolation's noise can make it far too light.", "These masses can depend strongly on the U, and with the same U two codes differed by a quarter in one of our tests. Real carriers in such a crystal may hop as small polarons, which are left out.", "The remaining notes are on the crystal's structure and ground state.", "r²SCAN+U can choose the wrong magnetic order, or give one to a crystal that really has none.", "A U can give moments to a compound with one d electron that really has none, as it does the metal SrVO₃, and VO₂, whose ions really pair."], "caution": "Some of these results are doubtful; see the notes after them.", "structure": {"cell": {"a": 8.323, "c": 5.365}, "sites": [["K", "4c", 0.1716, 0.6716, 0], ["V", "2a", 0, 0, 0.473], ["P", "4c", 0.3717, 0.8717, 0.4839], ["O", "2a", 0, 0, 0.7693], ["O", "2b", 0.5, 0, 0.3721], ["O", "4c", 0.3738, 0.8738, 0.7611], ["O", "8d", 0.0757, 0.2138, 0.3619]], "relaxed_in": "r²SCAN+U (U = 1 eV on V)", "starting_structure": "a measured one from the Crystallography Open Database"}, "values": {"electron_mass_mₑ": 29, "electron_masses_by_direction_mₑ": {"in the ab plane": 20, "along c": "over 50"}, "electron_density_of_states_mass_mₑ": 28, "effective_density_of_conduction_states_at_300_K_per_cm3": 3.6e+21, "conduction_bottom_at": "M", "distance_to_the_next_conduction_band_of_its_spin_eV": 0.0, "hole_mass_mₑ": 6.1, "hole_masses_by_direction_mₑ": {"in the ab plane": 4.1, "along c": "over 50"}, "hole_density_of_states_mass_mₑ": 8.7, "effective_density_of_valence_states_at_300_K_per_cm3": 6.5e+20, "valence_top_at": "M", "distance_to_the_next_valence_band_of_its_spin_eV": 1.58}, "ground_state": {"method": "r²SCAN+U", "program": "dft", "energy_above_hull_meV_per_atom": 2, "magnetic_order": "antiferromagnetic"}, "notes_on_the_results": {"notes": ["Electrons, whose edge lies at M: 20.1 mₑ in the ab plane and 240 along c, with a harmonic mean of 29.0. Their density-of-states mass, with all bands and valleys, is 27.6 mₑ. Two bands of one spin meet at the edge.", "Holes, whose edge lies at M: 4.06 mₑ in the ab plane and over 100000 along c, with a harmonic mean of 6.10. Their density-of-states mass, with all bands and valleys, is 8.74 mₑ. At the edge's own wavevector, the next band of its spin lies 1.85 eV lower. Among the states within 0.1 eV of the edge, that vertical distance falls to about 1.58 eV."], "on_the_method": {"known_error": "We have no test on magnets or on bands as narrow as its electrons' and holes', whose masses depend strongly on the functional and the U, and whose real carriers often hop as small polarons."}}, "run_times": {"this_property": ["r²SCAN+U single point with band energies, 5 runs (26 atoms, 175 k-points, spin-polarised): from 32 s (bands at 1 k-point) to 2.3 min (bands at 320 k-points) on 16 vCPUs (AMD EPYC), summing to 7.2 min.", "BoltzTraP2, band interpolation and Boltzmann transport (26 atoms, 6 bands, 170 irreducible k-points): 3 s on 4 vCPUs (AMD EPYC).", "Together these used 1.9 vCPU-hours."]}}